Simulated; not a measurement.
{"formula": "Gd2OS2", "space_group": "P2_1/c", "property": "lattice thermal conductivity", "of": {"temperature_K": 600}, "method": {"name": "the phonons' Boltzmann equation with three-phonon, four-phonon and isotope scattering but none by spins, and wave-like tunnelling between branches, on forces from r²SCAN", "program": "The DFT code, phono3py 4.13 and FourPhonon 1.3, with our own scripts for the force constants", "known_error": "In our test of r²SCAN near 300 K on 44 crystals that are bonded in three dimensions, it lay typically 13% above single crystals' measured values and 50% above polycrystals', and one in ten was off by a factor of 2. None of those was a metal or a magnet, or held hydrogen."}, "notes": ["The conductivity is a mean over directions, for the perfect lattice as it is at 0 K, whether or not that survives to this temperature.", "The force constants were fitted to the forces in 36 randomly displaced supercells, with Born charges found by perturbation theory with PBEsol, on the crystal as relaxed in that.", "The forces are those of the antiferromagnetic state that was calculated, at 0 K. Heat that the spins carry is left out, and so is their scattering of phonons. That scattering would lower the lattice's part, above all where the spins are disordered. In our test at 300 K, MnF₂, MnO and MnTe, and NiO and Fe₂O₃ with a U, came out at 0.7 to 1.4 times their measured conductivities, but Cr₂O₃ at 3.4 times.", "The strongest bonds set the cubic forces' share, which says little of a loosely held atom.", "The carriers' medians are weighted by the heat that each mode carries, and that of the free path needn't be the product of the other two. These medians follow whichever modes still carry the heat, so more scattering can raise them.", "Branches are counted from the lowest at each wavevector.", "The phonons' mesh has 343 wavevectors, and a listed mode's share of the heat is that of all its equivalent wavevectors together. The modes nearest Γ also stand for the longer waves that the mesh misses, so their shares, and those of the lowest frequencies, depend on the mesh.", "Tunnelling between branches is in the conductivity, and is left out of the shares of the heat and of the medians.", "An element's sites are numbered in the order in which the structure lists them.", "The heat capacity and the diffusivity too are the vibrations' alone.", "Wavevectors q are in the reciprocal axes of the conventional cell.", "The remaining notes are on the crystal's structure and ground state.", "The gap in r²SCAN is typically 20 to 30% too narrow, by our tests.", "r²SCAN can choose the wrong magnetic order, or give one to a crystal that really has none."], "caution": "The crystal's structure or ground state is in some doubt; see the notes after the results.", "values": {"conductivity_W_per_m_K": 1.9, "conductivity_by_axis_W_per_m_K": {"a": 1.7, "b": 2.1, "c": 1.8}, "principal_conductivities_W_per_m_K": [1.6, 1.9, 2.1], "isotopically_pure_conductivity_W_per_m_K": 1.9, "conductivity_in_100_nm_grains_W_per_m_K": 1.5, "conductivity_by_axis_within_one_100_nm_grain_W_per_m_K": {"a": 1.3, "b": 1.7, "c": 1.5}, "frequency_below_which_heat_is_carried_in_100_nm_grains_cm-1": {"50%": 52, "90%": 153}, "percent_of_heat_by_the_lowest_three_branches_in_100_nm_grains": 64, "lattice_thermal_diffusivity_mm2_per_s": 0.92, "isochoric_heat_capacity_MJ_per_m3_K": 2.01, "heat_carriers": {"median_free_path_nm": 20, "median_speed_km_per_s": 2.3, "median_lifetime_ps": 7.4, "percent_of_heat_capacity_that_carries_half_the_heat": 0.69}, "frequency_below_which_heat_is_carried_cm-1": {"50%": 43, "90%": 133}, "percent_of_heat_by_frequency_cm-1": {"0 to 25": 18, "25 to 50": 39, "50 to 75": 19, "75 to 100": 7, "100 to 125": 6, "125 to 150": 4, "150 to 175": 1, "175 to 200": 1, "200 to 225": 1, "over 225": 4}, "percent_of_heat_by_branch": {"1": 25, "2": 23, "3": 23, "4": 2, "5": 2, "6": 1, "7 to 60": 23}, "modes_that_carry_the_most_heat": [{"branch": 3, "at": "q = (0, 1/7, 0)", "equivalent_wavevectors": 2, "frequency_cm-1": 33, "speed_km_per_s": 4.6, "lifetime_ps": 29, "percent_of_heat": 4.8}, {"branch": 3, "at": "q = (1/7, 1/7, 0)", "equivalent_wavevectors": 4, "frequency_cm-1": 43, "speed_km_per_s": 4.4, "lifetime_ps": 11, "percent_of_heat": 2.6}, {"branch": 3, "at": "q = (1/7, 0, 0)", "equivalent_wavevectors": 2, "frequency_cm-1": 26, "speed_km_per_s": 4.5, "lifetime_ps": 21, "percent_of_heat": 2.5}, {"branch": 3, "at": "q = (0, 1/7, 1/7)", "equivalent_wavevectors": 4, "frequency_cm-1": 47, "speed_km_per_s": 4.5, "lifetime_ps": 8.2, "percent_of_heat": 2.2}, {"branch": 1, "at": "q = (1/7, 0, 0)", "equivalent_wavevectors": 2, "frequency_cm-1": 14, "speed_km_per_s": 2.5, "lifetime_ps": 57, "percent_of_heat": 2.1}, {"branch": 3, "at": "q = (0, 0, 1/7)", "equivalent_wavevectors": 2, "frequency_cm-1": 33, "speed_km_per_s": 4.5, "lifetime_ps": 12, "percent_of_heat": 1.8}, {"branch": 2, "at": "q = (1/7, 1/7, 0)", "equivalent_wavevectors": 4, "frequency_cm-1": 23, "speed_km_per_s": 2.6, "lifetime_ps": 22, "percent_of_heat": 1.8}, {"branch": 1, "at": "q = (1/7, 1/7, 0)", "equivalent_wavevectors": 4, "frequency_cm-1": 21, "speed_km_per_s": 2.4, "lifetime_ps": 25, "percent_of_heat": 1.7}], "heat_capacity_weighted_anharmonic_linewidth_percent_of_frequency": 3.6, "cubic_forces_at_classical_thermal_displacements_percent_of_harmonic": 22, "four_phonon_percent_of_heat_carrying_phonons_scattering": 8, "tunnelling_percent_of_conductivity": 17}, "structure": {"cell": {"a": 8.356, "b": 6.999, "c": 6.928, "beta": 99.21}, "sites": [["Gd", "4e", 0.0777, 0.1406, 0.3178], ["Gd", "4e", 0.3619, 0.5545, 0.2492], ["O", "4e", 0.117, 0.0871, 0.6492], ["S", "4e", 0.1784, 0.6384, 0.5704], ["S", "4e", 0.4227, 0.2237, 0.47]], "relaxed_in": "r²SCAN", "starting_structure": "a measured one from the Crystallography Open Database"}, "ground_state": {"method": "r²SCAN", "program": "dft", "energy_above_hull_meV_per_atom": 4, "magnetic_order": "antiferromagnetic", "kind_of_order_is_decided_in_this_method": false}, "notes_on_the_results": {"notes": ["The direction of the lowest principal value lies 25° from the normal to b and c.", "The conductivity would be 8% higher without four-phonon scattering, and unchanged in the relaxation-time approximation.", "Our own correction for the longest sound waves, which phono3py's mesh samples poorly, gives 13% of the conductivity.", "The grains' walls are taken to scatter every phonon. The conductivity in grains includes 0.31 W/(m K) of tunnelling, which was calculated again with the walls' scattering added to the modes' widths. The values by axis within one grain include tunnelling.", "Tunnelling isn't calculated again for the mean values without four-phonon scattering and with one isotope of each element, but is held at 0.31 W/(m K).", "By the fitted force constants, the lowest optical mode at Γ is 65 cm⁻¹, with 86% of its kinetic energy on Gd (81% on Gd1) and 13% on S (13% on S1); and the lowest mode of the waves that double the cell, at q = (1/2, 0, 0), is 47 cm⁻¹, moving the atoms mostly along c, with 84% of its kinetic energy on Gd (73% on Gd1 and 12% on Gd2) and 10% on S. A mode can be low because its atoms are heavy, so these shares needn't show which atom is held most loosely.", "A separate calculation of its harmonic spectrum, by frozen waves, found no imaginary mode at its own wavevectors.", "The remaining notes are on the crystal's structure and ground state.", "The magnetic order is undecided, since the lowest states are too close to rank with confidence."]}, "run_times": {"this_property": ["Drawing of randomly displaced supercells: 4 s on 4 vCPUs (Intel Xeon).", "r²SCAN single point, 40 runs (spin-polarised): from 36 s (120 atoms, 2 k-points) to 4.8 min (160 atoms, 2 k-points) on 16 vCPUs, summing to 76 min.", "PBEsol single point (40 atoms, 12 k-points, spin-polarised): 29 s on 4 vCPUs (AMD EPYC).", "PBEsol single point (40 atoms, 60 k-points, spin-polarised): 25 s on 16 vCPUs (Intel Xeon).", "PBEsol relaxation (40 atoms, 12 k-points, spin-polarised, 6 steps): 25 s on 16 vCPUs (AMD EPYC).", "PBEsol single point with band energies, 2 runs (40 atoms, 60 k-points, spin-polarised): 63 s (bands at 26 k-points) and 1.7 min (bands at 60 k-points) on 16 vCPUs (AMD EPYC).", "PBEsol DFPT permittivity and Born charges with their ground state (40 atoms, 24 k-points, further k-points of its own for the field's response, spin-polarised): 4.3 min on 16 vCPUs (AMD EPYC).", "phono3py and FourPhonon, phonon Boltzmann transport with three-phonon scattering and randomly sampled four-phonon processes, after a fit of force constants to given forces (20 atoms, 343 three-phonon q-points): 4.8 min on 16 vCPUs (AMD EPYC).", "Together these used 24 vCPU-hours."]}}